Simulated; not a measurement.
{"formula": "Ca2InGaO5", "space_group": "Cmc2_1", "property": "dielectric response", "method": {"name": "r²SCAN perturbation theory, at 0 K", "program": "dft", "known_error": "In our tests against measurements, in r²SCAN, electronic permittivities of main-group and closed-shell compounds were typically 4% too high (65 crystals), and static ones under 20 were 4% off (85, mostly measured at room temperature)."}, "notes": ["The indices and the reflectance, at normal incidence, hold well below the gap and above the vibrations, and the polarisability is by Clausius and Mossotti's relation. A single permittivity is a mean over directions, and the single index and the reflectance follow from the mean electronic permittivity. The principal indices are listed lowest first, and the birefringence is their spread.", "Tensors have x along a and y in the plane of a and b, and a Born tensor is that of the atom at its site's listed position, with a row for each direction of the field. An element's sites are numbered in the structure's order.", "The listed frequencies are harmonic, at Γ and transverse, with each degenerate set given once. Stability away from Γ wasn't calculated.", "The static permittivity is for a cell that keeps its shape, so it leaves out any part from a piezoelectric strain.", "The remaining notes are on the crystal's structure and ground state.", "The gap in r²SCAN is typically 20 to 30% too narrow, by our tests."], "values": {"static_permittivity": 11.5, "electronic_permittivity": 3.73, "ionic_permittivity": 7.76, "refractive_index": 1.93, "principal_refractive_indices": [1.914, 1.92, 1.955], "birefringence": 0.041, "reflectance_below_the_gap": 0.101, "electronic_polarisability_Å3_per_formula_unit": 13.2, "static_permittivity_tensor": [[11.5, 0, 0], [0, 11.2, 0], [0, 0, 11.7]], "electronic_permittivity_tensor": [[3.82, 0, 0], [0, 3.69, 0], [0, 0, 3.66]], "born_charges_e": [{"site": "Ca1", "mean": 2.44, "tensor": [[2.33, 0, 0], [0, 2.36, 0.12], [0, 0.12, 2.63]]}, {"site": "Ca2", "mean": 2.4, "tensor": [[2.34, 0, 0], [0, 2.45, 0.07], [0, 0.2, 2.41]]}, {"site": "In", "mean": 3.17, "tensor": [[3.53, 0, 0], [0, 3.18, -0.12], [0, -0.11, 2.81]]}, {"site": "Ga", "mean": 2.75, "tensor": [[2.91, 0, 0], [0, 2.76, -0.19], [0, -0.13, 2.57]]}, {"site": "O1", "mean": -2.11, "tensor": [[-2.43, 0, 0], [0, -2.26, 0.14], [0, 0.17, -1.64]]}, {"site": "O2", "mean": -2.19, "tensor": [[-2.46, 0, 0], [0, -1.82, 0.03], [0, -0.01, -2.29]]}, {"site": "O3", "mean": -2.27, "tensor": [[-2.54, 0, 0], [0, -2.0, 0.12], [0, 0.11, -2.27]]}, {"site": "O4", "mean": -2.1, "tensor": [[-1.72, 0, 0], [0, -2.57, -0.21], [0, -0.22, -1.99]]}, {"site": "O5", "mean": -2.09, "tensor": [[-1.95, 0, 0], [0, -2.09, 0.07], [0, 0.14, -2.23]]}], "infrared_active_frequencies_cm-1": [68, 113, 115, 136, 139, 141, 148, 154, 158, 164, 195, 216, 230, 241, 256, 256, 268, 272, 288, 296, 302, 323, 334, 337, 354, 358, 372, 387, 393, 409, 441, 447, 488, 505, 550, 552, 553, 589, 612, 658, 699, 699], "permittivity_that_each_adds": [0.02, 0.0, 0.01, 0.0, 0.07, 0.03, 0.0, 0.01, 0.45, 0.03, 0.01, 0.05, 0.83, 0.5, 0.0, 0.58, 0.05, 0.56, 0.07, 0.08, 0.82, 0.21, 0.08, 0.39, 0.32, 0.97, 0.02, 0.07, 0.53, 0.55, 0.0, 0.05, 0.0, 0.05, 0.04, 0.0, 0.03, 0.12, 0.07, 0.0, 0.01, 0.06], "other_optical_frequencies_cm-1": [80, 116, 127, 154, 261, 297, 319, 419, 589], "highest_polar_longitudinal_frequency_cm-1": 733}, "structure": {"cell": {"a": 3.217, "b": 13.445, "c": 10.706}, "sites": [["Ca", "4a", 0, 0.1251, 0], ["Ca", "4a", 0, 0.1277, 0.4817], ["In", "4a", 0, 0.2356, 0.7271], ["Ga", "4a", 0, 0.4961, 0.2514], ["O", "4a", 0, 0.067, 0.7052], ["O", "4a", 0, 0.2738, 0.3634], ["O", "4a", 0, 0.284, 0.0894], ["O", "4a", 0, 0.3869, 0.664], ["O", "4a", 0, 0.4917, 0.9232]], "relaxed_in": "r²SCAN", "starting_structure": "a calculated one from the Alexandria database"}, "ground_state": {"method": "r²SCAN", "program": "dft", "energy_above_hull_meV_per_atom": 13, "magnetic_order": "none"}, "notes_on_the_results": {"notes": ["Of the 7.76 that the ions add to the mean permittivity, 0.97 comes from the vibration at 358 cm⁻¹ (kinetic energy 78% O and 14% Ca), 0.83 from that at 230 cm⁻¹ (51% Ca, 29% O and 12% In) and 0.82 from that at 302 cm⁻¹ (83% O and 14% Ca). The lowest vibration that adds 0.1 or more is at 158 cm⁻¹ (40% Ga, 31% O and 23% In), and adds 0.45. The polar vibrations' mean frequency, weighted by what each adds and taken over inverse squares, is 273 cm⁻¹. That leaves out those under 139 cm⁻¹, which together add only 0.03.", "The lowest optical vibration's kinetic energy is 59% In, 20% O and 16% Ca, and the highest one's 94% O."]}, "run_times": {"this_property": ["r²SCAN DFPT Γ-point phonons, permittivity and Born charges with their ground state (18 atoms, 81 k-points, further k-points of its own for the field's response): 54 s on 16 vCPUs (AMD EPYC)."]}}